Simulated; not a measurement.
{"formula": "(NH4)2MgF4", "space_group": "P2_1/c", "property": "electric field gradients and quadrupole couplings", "method": {"name": "r²SCAN+rVV10", "program": "dft", "known_error": "In our tests on 74 crystals, 83 quadrupole couplings of various elements lay typically 10% from the measured ones, and within 25% four times in five, though small ones can be far off."}, "notes": ["The gradients are for atoms at rest. Vzz is the tensor's principal value of largest size. A coupling is the size of eQVzz/h, for the isotope's tabulated quadrupole moment Q (Stone, IAEA, INDC(NDS)-0833, 2021). A site's number counts its element's sites in the structure's order.", "Our tests had no ²H, and no ¹⁴N in a molecule. Where water or a CH₃, NH₃ or NH₄ group turns, a measured coupling is an average, and can be far smaller.", "The remaining notes are on the crystal's structure and ground state.", "The gap in r²SCAN+rVV10 is typically 20 to 30% too narrow, by our tests."], "values": {"sites": {"N": {"Vzz_1e21_V_per_m2": 0.48, "asymmetry": 0.77, "Vzz_axis": "at 13° to the line to its nearest atom, an H", "isotope": "14N", "quadrupole_coupling_size_MHz": 0.235, "highest_NQR_line_MHz": 0.222}, "H1": {"Vzz_1e21_V_per_m2": 2.71, "asymmetry": 0.01, "isotope": "2H", "quadrupole_coupling_size_MHz": 0.187, "highest_NQR_line_MHz": 0.14}, "H2": {"Vzz_1e21_V_per_m2": 2.66, "asymmetry": 0.02, "isotope": "2H", "quadrupole_coupling_size_MHz": 0.184, "highest_NQR_line_MHz": 0.139}, "H3": {"Vzz_1e21_V_per_m2": 2.81, "asymmetry": 0.03, "isotope": "2H", "quadrupole_coupling_size_MHz": 0.195, "highest_NQR_line_MHz": 0.147}, "H4": {"Vzz_1e21_V_per_m2": 2.85, "asymmetry": 0.01, "isotope": "2H", "quadrupole_coupling_size_MHz": 0.197, "highest_NQR_line_MHz": 0.148}, "Mg": {"Vzz_1e21_V_per_m2": -0.35, "asymmetry": 0.4, "isotope": "25Mg", "quadrupole_coupling_size_MHz": 1.68, "highest_NQR_line_MHz": 0.488}, "F1": {"Vzz_1e21_V_per_m2": 4.36, "asymmetry": 0.7}, "F2": {"Vzz_1e21_V_per_m2": 2.42, "asymmetry": 0.4}}}, "structure": {"cell": {"a": 7.24, "b": 5.687, "c": 5.641, "beta": 108.67}, "sites": [["N", "4e", 0.3133, 0.5033, 0.1311], ["H", "4e", 0.2102, 0.0921, 0.6809], ["H", "4e", 0.288, 0.6809, 0.1446], ["H", "4e", 0.2977, 0.0291, 0.4461], ["H", "4e", 0.453, 0.0331, 0.7434], ["Mg", "2a", 0, 0, 0], ["F", "4e", 0.0154, 0.2335, 0.7397], ["F", "4e", 0.289, 0.5188, 0.6307]], "relaxed_in": "r²SCAN+rVV10", "starting_structure": "a calculated one from the Materials Project"}, "ground_state": {"method": "r²SCAN+rVV10", "program": "dft", "energy_above_hull_meV_per_atom": 0, "magnetic_order": "none"}, "notes_on_the_results": {"notes": ["By Löwdin's projections, N's p orbital along the axis of Vzz holds 1.40 electrons, and the two across it 1.42 each on average. These counts move charge from anions to cations, so they compare only between sites with like neighbours, and to about 0.03 electron. In our tests an imbalance of under 0.2 electron followed the gradient poorly.", "The remaining notes are on the crystal's structure and ground state.", "The crystal's relaxation began in space group P2_1/c with 60 atoms in the primitive cell, and ended within 0.03 Å of a smaller cell in that group."]}, "run_times": {"this_property": ["r²SCAN+rVV10 single point with electric field gradients (30 atoms, 180 k-points): 9 s on 16 vCPUs (AMD EPYC).", "r²SCAN+rVV10 single point (30 atoms, 180 k-points): 12 s on 16 vCPUs (AMD EPYC).", "Together these used 5.6 vCPU-minutes."]}}